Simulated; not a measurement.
{"formula": "ZnCoF4", "space_group": "C2/c", "property": "magnetic ground state among collinear orders", "method": {"name": "r²SCAN+U (U = 2.3 eV on Co)", "program": "dft", "known_error": "On oxides and halides with a U in our tests, it told rightly whether a magnet has a net moment or is an antiferromagnet in 158 of 184, missed measured ordered moments by 0.3 μB on average, and gave an order to 10 of 11 that really have none. Its competing phases and elements may have used any of our builds. Put on one zero, their energies agreed within 0.13 meV per atom in nine of ten, but about one magnetic run in fifty ended in another state."}, "notes": ["The moments are spins alone, and a site's is that within a sphere whose radius is about 0.4 of its atom's shortest bond.", "In our tests on five chlorides and bromides, the gap in r²SCAN with a U was up to 1.5 eV too narrow. We have tested no fluoride, whose gap may be several eV too narrow."], "caution": "Some of these results are doubtful; see the notes after them.", "values": {"magnetic_order": "antiferromagnetic", "kind_of_order_is_decided_in_this_method": true, "net_moment_μB_per_formula_unit": 0.0, "site_moments_μB": {"Co": [2.64, -2.64]}, "list_of_orders": [{"order": "the ground state's order (spins opposed in all of the Co–Co pairs at 3.60 Å, none at 5.01 Å and none at 5.06 Å)", "energy_meV_per_magnetic_atom": -3.4}, {"order": "spins opposed in all of the Co–Co pairs at 3.60 Å, none at 5.01 Å and all at 5.06 Å", "energy_meV_per_magnetic_atom": -3.2}, {"order": "spins opposed in half of the Co–Co pairs at 3.60 Å, all at 5.01 Å and none at 5.06 Å", "energy_meV_per_magnetic_atom": -1.9}, {"order": "spins opposed in half of the Co–Co pairs at 3.60 Å, none at 5.01 Å and half at 5.06 Å", "energy_meV_per_magnetic_atom": -1.9}, {"order": "parallel spins", "energy_meV_per_magnetic_atom": 0}]}, "structure": {"cell": {"a": 10.962, "b": 5.178, "c": 5.006, "beta": 112.91}, "sites": [["Zn", "4e", 0, 0.2149, 0.25], ["Co", "4c", 0.25, 0.25, 0], ["F", "8f", 0.1134, 0.0735, 0.6562], ["F", "8f", 0.1383, 0.4285, 0.2032]], "relaxed_in": "r²SCAN+U (U = 2.3 eV on Co)", "starting_structure": "a calculated one from the Alexandria database"}, "ground_state": {"method": "r²SCAN+U", "program": "dft", "energy_above_hull_meV_per_atom": 68}, "notes_on_the_results": {"notes": ["By their coarse meshes of k-points, the list's energies can be several meV off.", "The crystal's relaxation moved far from the starting structure.", "Another structure of this formula, one from Alexandria in space group P2_1/c, lies 68 meV per atom below the crystal.", "Spins are opposed in all of the Co–Co pairs at 3.60 Å and in none at 5.01 Å. The spins form alternating (010) layers, 2.6 Å apart.", "This is the lowest state found from ten collinear starts. The list's distances and energies, per Co, are from rougher runs with fewer k-points, on the structure relaxed from parallel spins. With the full k-points, and relaxed only where that promised a gain, this state lies 3.4 meV per Co below parallel spins. Relaxing this order promised next to no gain, so its structure is the one to which the parallel start relaxed. The list leaves out further states, from −1.9 up.", "The electrons with a U may settle in several states, and this is the lowest that a search found in this cell."]}}